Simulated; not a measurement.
{"formula": "FeNi5Sb", "space_group": "P4/mmm", "property": "Bader charges", "method": {"name": "r²SCAN, with Bader's analysis of the density", "program": "our DFT code", "known_error": "In our tests on over 100 crystals, our DFT code's and VASP's mean charges of an element differed by 0.01 e in the median, and by about 0.3 e at most, in perchlorates, where our DFT code's match a calculation with all the electrons."}, "notes": ["A Bader charge is not an oxidation state: in a salt it's usually smaller, and in an alloy it also counts how the atoms share the space.", "Our own script averages the atoms' charges, and gives any maximum of the density on a bond between two like atoms of a non-metal or metalloid to those atoms.", "Electrons between the atoms, as in an electride, count as an atom's unless the density has a maximum there.", "The values leave out spin–orbit coupling.", "The remaining notes are on the crystal's structure and ground state.", "r²SCAN puts the magnetic metals Cr, Fe and Co too low in energy beside many of their compounds, so one that has been made can seem unstable, most of all where that element is among its competing phases.", "r²SCAN can give a metal moments that are too large, or that the real one lacks, and can choose the wrong order."], "structure": {"cell": {"a": 3.551, "c": 7.146}, "sites": [["Fe", "1a", 0, 0, 0], ["Ni", "1c", 0.5, 0.5, 0], ["Ni", "4i", 0, 0.5, 0.2395], ["Sb", "1d", 0.5, 0.5, 0.5]], "relaxed_in": "r²SCAN", "starting_structure": "a calculated one from the Alexandria database"}, "values": {"mean_charges_e": {"Fe": 0.54, "Ni": -0.15, "Sb": 0.19}, "mean_basin_volumes_Å3": {"Fe": 10.1, "Ni": 11.9, "Sb": 20.6}}, "ground_state": {"method": "r²SCAN", "program": "our DFT code", "energy_above_hull_meV_per_atom": 91, "magnetic_order": "antiferromagnetic"}, "run_times": {"this_property": ["Our DFT code, r²SCAN single point with Bader charges (14 atoms, 484 k-points, spin-polarised): 35 s on 16 vCPUs (Intel Xeon)."]}}